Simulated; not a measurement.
{"material": "amorphous Hf₀.₆Ti₀.₄O₁.₄₅N₀.₃₆ on GaN", "family": "amorphous insulators on GaN and silicon carbide", "design": {"channel": "GaN", "host": "Hf", "guest": "Ti", "share": 0.4, "nitrogen": 0.2}, "what": "one periodic stack of amorphous Hf₀.₆Ti₀.₄O₁.₄₅N₀.₃₆ and GaN(0001), with two interfaces", "formula": "Ga120Hf24Ti16H18N136O65", "method": "Quenched from the melt with the learned potential PET-MAD, and partly relaxed in r²SCAN with the channel's inner planes held. The barriers use this stack's line-up, HSE06 edges for the channel, and dielectric-dependent PBE0 edges for the vibrating glass. The channel is two mirrored halves, whose backs are capped with hydrogen and face each other across a gap.", "check_against_measurements": {"summary": "Barriers for holes were compared with 18 photoemission values from three groups, mostly of simple oxides on GaN. A change of insulator within one group's values was 0.63 eV off, against 1.03 eV for predicting no change, but among the metal oxides alone it was hardly better than predicting no change. Barriers for electrons failed the same check (1.6 eV off, no better than no change), and oxynitrides, the interface's own dipole and the other properties are unchecked.", "properties": {"barrier for holes": {"bar": "missed, with an error in a change of 0.63 eV, where 0.5 was allowed and predicting no change gives 1.03", "least_change_taken_as_resolved": "0.65 eV"}}, "failed": {"barrier for electrons": "an error in a change of 1.63 eV, against a bar of 0.50 and 1.60 for predicting no change"}}, "known_limit": "Against 12 measured cases on GaN and SiC, ten of this method's conduction edges were within about 0.8 eV, as often high as low. MgO's was about 3 eV too low, and that of an oxide of Al and Ti 1.5 eV too high. So a change in the barrier for electrons between insulators was no better than predicting none.", "caveats": ["By our own rule, a cell is partly crystallised if its cations' strongest Bragg peak is over half a perfect crystal's. Glassy ones have 0.15 to 0.4 of it, and some lie between.", "The hybrid's gaps of these glasses can miss those of real films by about 2 eV either way. Silica's is 9.9 eV against a measured 8.9 (Afanas'ev and Stesmans, 2000), and MgO's barriers on GaN are 2.3 eV for holes and 0.1 for electrons, against a measured 1.2 and 2.8 (Supardan and colleagues, 2019)."], "against_photoemission": "This very pair wasn't compared. In the check's HfO₂ on GaN, the barrier for holes is 0.31 eV above the median of 2 series of measurements (whose values span 1.3 eV). Nitrogen moves the valence edge, and this design may miss by another amount.", "quench_ps": 13.8, "partly_crystallised": false, "strongest_bragg_peak_of_the_cations": 0.302, "barriers_ev": {"electrons": 0.679, "holes": 0.196}, "r2scan_gap_at_one_k_point_ev": 2.177, "largest_force_left_ev_angstrom": 0.575, "structure_from_learned_potential": {"lattice_angstrom": [[9.567, 5.524, 0.0], [-9.567, 5.524, 0.0], [0.0, 0.0, 45.684]], "sites_fractional": [["Ga", 0.9997, 0.5001, 0.6151], ["Ga", 0.1681, 0.8323, 0.6127], ["Ga", 0.9987, 0.9977, 0.6152], ["Ga", 0.1468, 0.3212, 0.6155], ["Ga", 0.3408, 0.6644, 0.6161], ["Ga", 0.3324, 0.1662, 0.612], ["Ga", 0.4979, 0.4942, 0.6132], ["Ga", 0.67, 0.8339, 0.6137], ["Ga", 0.5008, 0.9996, 0.6163], ["Ga", 0.67, 0.3324, 0.6128], ["Ga", 0.833, 0.6675, 0.6115], ["Ga", 0.8573, 0.1758, 0.6159], ["N", 0.1717, 0.665, 0.6013], ["N", 0.3355, 0.0006, 0.5997], ["N", 0.1645, 0.1638, 0.6005], ["N", 0.3265, 0.49, 0.6019], ["N", 0.5022, 0.834, 0.6011], ["N", 0.5017, 0.3311, 0.5995], ["N", 0.6634, 0.6634, 0.5994], ["N", 0.8341, 0.9999, 0.6003], ["N", 0.6752, 0.1649, 0.6031], ["N", 0.8345, 0.5005, 0.5997], ["N", 0.0017, 0.8322, 0.5994], ["N", 0.0004, 0.3437, 0.5969], ["Ga", 0.1671, 0.6653, 0.558], ["Ga", 0.334, 0.9999, 0.5572], ["Ga", 0.1658, 0.1664, 0.5576], ["Ga", 0.3312, 0.4982, 0.5582], ["Ga", 0.4999, 0.8335, 0.558], ["Ga", 0.5004, 0.3333, 0.5568], ["Ga", 0.6661, 0.6664, 0.5568], ["Ga", 0.8336, 0.0005, 0.5577], ["Ga", 0.6685, 0.1657, 0.5586], ["Ga", 0.8344, 0.4998, 0.5571], ["Ga", 0.0007, 0.8339, 0.557], ["Ga", 0.9999, 0.3346, 0.5561], ["N", 0.0, 0.5, 0.5433], ["N", 0.1667, 0.8333, 0.5433], ["N", 0.0, 0.0, 0.5433], ["N", 0.1667, 0.3333, 0.5433], ["N", 0.3333, 0.6667, 0.5433], ["N", 0.3333, 0.1667, 0.5433], ["N", 0.5, 0.5, 0.5433], ["N", 0.6667, 0.8333, 0.5433], ["N", 0.5, 0.0, 0.5433], ["N", 0.6667, 0.3333, 0.5433], ["N", 0.8333, 0.6667, 0.5433], ["N", 0.8333, 0.1667, 0.5433], ["Ga", 0.0, 0.5, 0.5005], ["Ga", 0.1667, 0.8333, 0.5005], ["Ga", 0.0, 0.0, 0.5005], ["Ga", 0.1667, 0.3333, 0.5005], ["Ga", 0.3333, 0.6667, 0.5005], ["Ga", 0.3333, 0.1667, 0.5005], ["Ga", 0.5, 0.5, 0.5005], ["Ga", 0.6667, 0.8333, 0.5005], ["Ga", 0.5, 0.0, 0.5005], ["Ga", 0.6667, 0.3333, 0.5005], ["Ga", 0.8333, 0.6667, 0.5005], ["Ga", 0.8333, 0.1667, 0.5005], ["N", 0.1667, 0.6667, 0.4865], ["N", 0.3333, 1.0, 0.4865], ["N", 0.1667, 0.1667, 0.4865], ["N", 0.3333, 0.5, 0.4865], ["N", 0.5, 0.8333, 0.4865], ["N", 0.5, 0.3333, 0.4865], ["N", 0.6667, 0.6667, 0.4865], ["N", 0.8333, 1.0, 0.4865], ["N", 0.6667, 0.1667, 0.4865], ["N", 0.8333, 0.5, 0.4865], ["N", 0.0, 0.8333, 0.4865], ["N", 1.0, 0.3333, 0.4865], ["Ga", 0.1667, 0.6667, 0.4436], ["Ga", 0.3333, 1.0, 0.4436], ["Ga", 0.1667, 0.1667, 0.4436], ["Ga", 0.3333, 0.5, 0.4436], ["Ga", 0.5, 0.8333, 0.4436], ["Ga", 0.5, 0.3333, 0.4436], ["Ga", 0.6667, 0.6667, 0.4436], ["Ga", 0.8333, 1.0, 0.4436], ["Ga", 0.6667, 0.1667, 0.4436], ["Ga", 0.8333, 0.5, 0.4436], ["Ga", 0.0, 0.8333, 0.4436], ["Ga", 1.0, 0.3333, 0.4436], ["N", 0.0, 0.5, 0.4296], ["N", 0.1667, 0.8333, 0.4296], ["N", 0.0, 0.0, 0.4296], ["N", 0.1667, 0.3333, 0.4296], ["N", 0.3333, 0.6667, 0.4296], ["N", 0.3333, 0.1667, 0.4296], ["N", 0.5, 0.5, 0.4296], ["N", 0.6667, 0.8333, 0.4296], ["N", 0.5, 0.0, 0.4296], ["N", 0.6667, 0.3333, 0.4296], ["N", 0.8333, 0.6667, 0.4296], ["N", 0.8333, 0.1667, 0.4296], ["Ga", 0.0, 0.5, 0.3868], ["Ga", 0.1667, 0.8333, 0.3868], ["Ga", 0.0, 0.0, 0.3868], ["Ga", 0.1667, 0.3333, 0.3868], ["Ga", 0.3333, 0.6667, 0.3868], ["Ga", 0.3333, 0.1667, 0.3868], ["Ga", 0.5, 0.5, 0.3868], ["Ga", 0.6667, 0.8333, 0.3868], ["Ga", 0.5, 0.0, 0.3868], ["Ga", 0.6667, 0.3333, 0.3868], ["Ga", 0.8333, 0.6667, 0.3868], ["Ga", 0.8333, 0.1667, 0.3868], ["N", 0.1667, 0.6667, 0.3728], ["N", 0.3333, 1.0, 0.3728], ["N", 0.1667, 0.1667, 0.3728], ["N", 0.3333, 0.5, 0.3728], ["N", 0.5, 0.8333, 0.3728], ["N", 0.5, 0.3333, 0.3728], ["N", 0.6667, 0.6667, 0.3728], ["N", 0.8333, 1.0, 0.3728], ["N", 0.6667, 0.1667, 0.3728], ["N", 0.8333, 0.5, 0.3728], ["N", 0.0, 0.8333, 0.3728], ["N", 1.0, 0.3333, 0.3728], ["H", 0.3333, 1.0, 0.3504], ["H", 0.1667, 0.1667, 0.3504], ["H", 0.3333, 0.5, 0.3504], ["H", 0.5, 0.8333, 0.3504], ["H", 0.6667, 0.6667, 0.3504], ["H", 0.6667, 0.1667, 0.3504], ["H", 0.8333, 0.5, 0.3504], ["H", 0.0, 0.8333, 0.3504], ["H", 1.0, 0.3333, 0.3504], ["Ga", 0.9956, 0.5033, 0.0034], ["Ga", 0.1685, 0.8377, 0.9955], ["Ga", 0.0001, 0.0046, 0.0009], ["Ga", 0.1669, 0.3356, 0.0015], ["Ga", 0.3313, 0.6697, 0.0023], ["Ga", 0.3305, 0.1712, 0.9988], ["Ga", 0.4987, 0.5053, 0.9997], ["Ga", 0.6651, 0.8409, 0.9991], ["Ga", 0.4957, 0.0033, 0.9985], ["Ga", 0.6621, 0.3394, 0.001], ["Ga", 0.8301, 0.6736, 0.9993], ["Ga", 0.8301, 0.1699, 0.0024], ["N", 0.1645, 0.6717, 0.0139], ["N", 0.3306, 0.0027, 0.0127], ["N", 0.1654, 0.1697, 0.0147], ["N", 0.3324, 0.5033, 0.015], ["N", 0.4979, 0.8391, 0.0137], ["N", 0.4962, 0.338, 0.0147], ["N", 0.6649, 0.6742, 0.0141], ["N", 0.831, 0.0036, 0.0147], ["N", 0.6613, 0.17, 0.0141], ["N", 0.8298, 0.5063, 0.0145], ["N", 0.0022, 0.8351, 0.0126], ["N", 0.9985, 0.3353, 0.0148], ["Ga", 0.1669, 0.6688, 0.0568], ["Ga", 0.3326, 1.0, 0.0557], ["Ga", 0.1671, 0.1669, 0.057], ["Ga", 0.3339, 0.5003, 0.0573], ["Ga", 0.5006, 0.8349, 0.0567], ["Ga", 0.4989, 0.3337, 0.0568], ["Ga", 0.6665, 0.6675, 0.0565], ["Ga", 0.8329, 0.9997, 0.0571], ["Ga", 0.665, 0.1666, 0.0569], ["Ga", 0.8322, 0.5011, 0.0571], ["Ga", 0.001, 0.833, 0.0559], ["Ga", 0.0002, 0.3332, 0.0575], ["N", 0.0, 0.5, 0.0709], ["N", 0.1667, 0.8333, 0.0709], ["N", 0.0, 0.0, 0.0709], ["N", 0.1667, 0.3333, 0.0709], ["N", 0.3333, 0.6667, 0.0709], ["N", 0.3333, 0.1667, 0.0709], ["N", 0.5, 0.5, 0.0709], ["N", 0.6667, 0.8333, 0.0709], ["N", 0.5, 0.0, 0.0709], ["N", 0.6667, 0.3333, 0.0709], ["N", 0.8333, 0.6667, 0.0709], ["N", 0.8333, 0.1667, 0.0709], ["Ga", 0.0, 0.5, 0.1137], ["Ga", 0.1667, 0.8333, 0.1137], ["Ga", 0.0, 0.0, 0.1137], ["Ga", 0.1667, 0.3333, 0.1137], ["Ga", 0.3333, 0.6667, 0.1137], ["Ga", 0.3333, 0.1667, 0.1137], ["Ga", 0.5, 0.5, 0.1137], ["Ga", 0.6667, 0.8333, 0.1137], ["Ga", 0.5, 0.0, 0.1137], ["Ga", 0.6667, 0.3333, 0.1137], ["Ga", 0.8333, 0.6667, 0.1137], ["Ga", 0.8333, 0.1667, 0.1137], ["N", 0.1667, 0.6667, 0.1277], ["N", 0.3333, 1.0, 0.1277], ["N", 0.1667, 0.1667, 0.1277], ["N", 0.3333, 0.5, 0.1277], ["N", 0.5, 0.8333, 0.1277], ["N", 0.5, 0.3333, 0.1277], ["N", 0.6667, 0.6667, 0.1277], ["N", 0.8333, 1.0, 0.1277], ["N", 0.6667, 0.1667, 0.1277], ["N", 0.8333, 0.5, 0.1277], ["N", 0.0, 0.8333, 0.1277], ["N", 1.0, 0.3333, 0.1277], ["Ga", 0.1667, 0.6667, 0.1706], ["Ga", 0.3333, 1.0, 0.1706], ["Ga", 0.1667, 0.1667, 0.1706], ["Ga", 0.3333, 0.5, 0.1706], ["Ga", 0.5, 0.8333, 0.1706], ["Ga", 0.5, 0.3333, 0.1706], ["Ga", 0.6667, 0.6667, 0.1706], ["Ga", 0.8333, 1.0, 0.1706], ["Ga", 0.6667, 0.1667, 0.1706], ["Ga", 0.8333, 0.5, 0.1706], ["Ga", 0.0, 0.8333, 0.1706], ["Ga", 1.0, 0.3333, 0.1706], ["N", 0.0, 0.5, 0.1846], ["N", 0.1667, 0.8333, 0.1846], ["N", 0.0, 0.0, 0.1846], ["N", 0.1667, 0.3333, 0.1846], ["N", 0.3333, 0.6667, 0.1846], ["N", 0.3333, 0.1667, 0.1846], ["N", 0.5, 0.5, 0.1846], ["N", 0.6667, 0.8333, 0.1846], ["N", 0.5, 0.0, 0.1846], ["N", 0.6667, 0.3333, 0.1846], ["N", 0.8333, 0.6667, 0.1846], ["N", 0.8333, 0.1667, 0.1846], ["Ga", 0.0, 0.5, 0.2274], ["Ga", 0.1667, 0.8333, 0.2274], ["Ga", 0.0, 0.0, 0.2274], ["Ga", 0.1667, 0.3333, 0.2274], ["Ga", 0.3333, 0.6667, 0.2274], ["Ga", 0.3333, 0.1667, 0.2274], ["Ga", 0.5, 0.5, 0.2274], ["Ga", 0.6667, 0.8333, 0.2274], ["Ga", 0.5, 0.0, 0.2274], ["Ga", 0.6667, 0.3333, 0.2274], ["Ga", 0.8333, 0.6667, 0.2274], ["Ga", 0.8333, 0.1667, 0.2274], ["N", 0.1667, 0.6667, 0.2414], ["N", 0.3333, 1.0, 0.2414], ["N", 0.1667, 0.1667, 0.2414], ["N", 0.3333, 0.5, 0.2414], ["N", 0.5, 0.8333, 0.2414], ["N", 0.5, 0.3333, 0.2414], ["N", 0.6667, 0.6667, 0.2414], ["N", 0.8333, 1.0, 0.2414], ["N", 0.6667, 0.1667, 0.2414], ["N", 0.8333, 0.5, 0.2414], ["N", 0.0, 0.8333, 0.2414], ["N", 1.0, 0.3333, 0.2414], ["H", 0.3333, 1.0, 0.2637], ["H", 0.1667, 0.1667, 0.2637], ["H", 0.3333, 0.5, 0.2637], ["H", 0.5, 0.8333, 0.2637], ["H", 0.6667, 0.6667, 0.2637], ["H", 0.6667, 0.1667, 0.2637], ["H", 0.8333, 0.5, 0.2637], ["H", 0.0, 0.8333, 0.2637], ["H", 1.0, 0.3333, 0.2637], ["Hf", 0.7705, 0.5039, 0.837], ["Ti", 0.4897, 0.8405, 0.8362], ["O", 0.9518, 0.8476, 0.904], ["N", 0.0508, 0.2345, 0.7246], ["O", 0.6571, 0.674, 0.7029], ["O", 0.8035, 0.1783, 0.9615], ["O", 0.8285, 0.0305, 0.9128], ["O", 0.671, 0.7983, 0.654], ["O", 0.3227, 0.5165, 0.9137], ["O", 0.8256, 0.6538, 0.6528], ["N", 0.3375, 0.1861, 0.9582], ["Hf", 0.1538, 0.5057, 0.94], ["O", 0.5652, 0.0976, 0.7485], ["Ti", 0.5108, 0.6101, 0.8041], ["N", 0.4707, 0.6569, 0.8511], ["O", 0.4367, 0.7987, 0.907], ["Ti", 0.9058, 0.5124, 0.7743], ["O", 0.7914, 0.238, 0.6928], ["O", 0.9856, 0.8481, 0.7607], ["O", 0.8444, 0.399, 0.8091], ["O", 0.3898, 0.116, 0.7949], ["O", 0.9856, 0.9992, 0.9617], ["Hf", 0.2426, 0.4439, 0.7333], ["O", 0.6299, 0.6654, 0.7695], ["O", 0.6932, 0.9029, 0.8438], ["Ti", 0.2251, 0.2662, 0.8089], ["O", 0.1405, 0.4298, 0.8673], ["Hf", 0.4997, 0.6887, 0.9363], ["Ti", 0.8227, 0.7337, 0.7875], ["N", 0.5058, 0.5225, 0.9581], ["Ti", 0.2522, 0.668, 0.7796], ["Ti", 0.5294, 0.6544, 0.6724], ["Hf", 0.298, 0.8671, 0.9186], ["O", 0.9802, 0.5682, 0.8559], ["O", 0.1572, 0.4956, 0.7009], ["Ti", 0.4362, 0.1434, 0.7559], ["O", 0.9317, 0.6599, 0.8059], ["O", 0.1831, 0.3566, 0.9607], ["Hf", 0.8468, 0.8684, 0.936], ["Ti", 0.6531, 0.5067, 0.9389], ["N", 0.4667, 0.1819, 0.7029], ["N", 0.6583, 0.8645, 0.957], ["O", 0.8647, 0.885, 0.8069], ["O", 0.8495, 0.3497, 0.7494], ["O", 0.8312, 0.5214, 0.9162], ["O", 0.1366, 0.5701, 0.8111], ["Hf", 0.2988, 0.6144, 0.8773], ["O", 0.9494, 0.6796, 0.7021], ["O", 0.6481, 0.6986, 0.907], ["N", 0.3659, 0.6635, 0.6585], ["O", 0.134, 0.912, 0.8318], ["Ti", 0.1382, 0.7475, 0.8261], ["N", 0.0064, 0.2312, 0.6467], ["Hf", 0.198, 0.6669, 0.6746], ["O", 0.1811, 0.8252, 0.6532], ["Ti", 0.8445, 0.5299, 0.6744], ["Ti", 0.2053, 0.9987, 0.7938], ["O", 0.4683, 0.9997, 0.6558], ["O", 0.8127, 0.6525, 0.8673], ["O", 0.3336, 0.6388, 0.7478], ["Ti", 0.6872, 0.0396, 0.9369], ["O", 0.9699, 0.9496, 0.6532], ["O", 0.1581, 0.6458, 0.9083], ["O", 0.0674, 0.2688, 0.8202], ["Hf", 0.673, 0.2596, 0.7214], ["O", 0.1959, 0.8396, 0.9553], ["O", 0.1155, 0.4064, 0.7693], ["N", 0.1415, 0.1273, 0.7813], ["O", 0.4997, 0.4867, 0.6555], ["N", 0.1713, 0.1929, 0.9015], ["N", 0.6629, 0.6061, 0.8222], ["N", 0.6666, 0.3611, 0.9594], ["O", 0.9907, 0.0453, 0.8589], ["O", 0.8041, 0.6844, 0.9584], ["O", 0.0731, 0.6217, 0.7548], ["O", 0.667, 0.3568, 0.6536], ["Hf", 0.3248, 0.0029, 0.6786], ["O", 0.5359, 0.0191, 0.8468], ["Hf", 0.3143, 0.3224, 0.9325], ["O", 0.4116, 0.4402, 0.7189], ["O", 0.371, 0.4415, 0.7945], ["Hf", 0.1757, 0.0512, 0.8727], ["Hf", 0.6076, 0.5292, 0.7356], ["O", 0.3261, 0.662, 0.9613], ["Hf", 0.9757, 0.6846, 0.893], ["N", 0.3985, 0.0803, 0.8968], ["Hf", 0.0002, 0.3985, 0.8365], ["Hf", 0.8811, 0.0624, 0.8244], ["Hf", 0.1063, 0.7987, 0.7335], ["Hf", 0.8807, 0.8295, 0.6853], ["O", 0.5019, 0.015, 0.9556], ["N", 0.9913, 0.5022, 0.659], ["O", 0.2965, 0.763, 0.8499], ["Ti", 0.9546, 0.2593, 0.7575], ["O", 0.6889, 0.4448, 0.7037], ["O", 0.5528, 0.3329, 0.7528], ["O", 0.867, 0.9383, 0.7184], ["N", 0.2264, 0.8194, 0.7903], ["O", 0.1668, 0.8604, 0.8868], ["O", 0.9907, 0.487, 0.9627], ["Ti", 0.5676, 0.153, 0.8742], ["Hf", 0.495, 0.1871, 0.9358], ["Hf", 0.677, 0.7274, 0.862], ["O", 0.3498, 0.1776, 0.6535], ["O", 0.7949, 0.5688, 0.7587], ["Hf", 0.0487, 0.0426, 0.7371], ["O", 0.4471, 0.753, 0.7998], ["N", 0.6746, 0.1777, 0.9107], ["Ti", 0.5068, 0.3191, 0.6745], ["O", 0.9931, 0.345, 0.9161], ["O", 0.0992, 0.9499, 0.7036], ["O", 0.8599, 0.1201, 0.7831], ["O", 0.5115, 0.3687, 0.9145], ["O", 0.8695, 0.2061, 0.855], ["Hf", 0.9883, 0.3122, 0.6835], ["O", 0.6437, 0.3269, 0.8571], ["Hf", 0.826, 0.3533, 0.934], ["O", 0.2675, 0.1875, 0.8391], ["O", 0.2633, 0.8206, 0.7059], ["O", 0.2448, 0.0063, 0.7483], ["Hf", 0.9914, 0.1899, 0.8902]]}, "structure_after_r2scan": {"lattice_angstrom": [[9.567, 5.524, 0.0], [-9.567, 5.524, 0.0], [0.0, 0.0, 45.684]], "sites_fractional": [["Ga", 0.0003, 0.5005, 0.6151], ["Ga", 0.17, 0.8329, 0.6125], ["Ga", 0.9993, 0.9961, 0.6151], ["Ga", 0.1462, 0.3204, 0.6159], ["Ga", 0.3396, 0.6641, 0.6171], ["Ga", 0.3346, 0.1664, 0.6127], ["Ga", 0.4978, 0.4944, 0.6136], ["Ga", 0.6699, 0.8323, 0.6136], ["Ga", 0.505, 0.999, 0.6147], ["Ga", 0.6702, 0.3332, 0.6131], ["Ga", 0.8328, 0.6664, 0.6118], ["Ga", 0.8557, 0.1746, 0.6157], ["N", 0.172, 0.665, 0.6012], ["N", 0.3382, 0.0014, 0.5997], ["N", 0.1657, 0.1636, 0.601], ["N", 0.3265, 0.4903, 0.6023], ["N", 0.5023, 0.8311, 0.6007], ["N", 0.5022, 0.3318, 0.5996], ["N", 0.6637, 0.6628, 0.5994], ["N", 0.8347, 0.999, 0.6004], ["N", 0.6765, 0.1668, 0.6024], ["N", 0.8351, 0.5005, 0.5997], ["N", 0.0022, 0.831, 0.5994], ["N", 0.0008, 0.3429, 0.5971], ["Ga", 0.1673, 0.6653, 0.5581], ["Ga", 0.3342, 0.0002, 0.5572], ["Ga", 0.1661, 0.1666, 0.5578], ["Ga", 0.331, 0.4983, 0.5586], ["Ga", 0.4997, 0.8326, 0.5578], ["Ga", 0.5004, 0.3335, 0.557], ["Ga", 0.666, 0.6661, 0.557], ["Ga", 0.8335, 0.0003, 0.5577], ["Ga", 0.6689, 0.1665, 0.5584], ["Ga", 0.8345, 0.4999, 0.5572], ["Ga", 0.0006, 0.8335, 0.5571], ["Ga", 0.0001, 0.3349, 0.5562], ["N", 0.0, 0.5, 0.5433], ["N", 0.1667, 0.8333, 0.5433], ["N", 0.0, 0.0, 0.5433], ["N", 0.1667, 0.3333, 0.5433], ["N", 0.3333, 0.6667, 0.5433], ["N", 0.3333, 0.1667, 0.5433], ["N", 0.5, 0.5, 0.5433], ["N", 0.6667, 0.8333, 0.5433], ["N", 0.5, 0.0, 0.5433], ["N", 0.6667, 0.3333, 0.5433], ["N", 0.8333, 0.6667, 0.5433], ["N", 0.8333, 0.1667, 0.5433], ["Ga", 0.0, 0.5, 0.5005], ["Ga", 0.1667, 0.8333, 0.5005], ["Ga", 0.0, 0.0, 0.5005], ["Ga", 0.1667, 0.3333, 0.5005], ["Ga", 0.3333, 0.6667, 0.5005], ["Ga", 0.3333, 0.1667, 0.5005], ["Ga", 0.5, 0.5, 0.5005], ["Ga", 0.6667, 0.8333, 0.5005], ["Ga", 0.5, 0.0, 0.5005], ["Ga", 0.6667, 0.3333, 0.5005], ["Ga", 0.8333, 0.6667, 0.5005], ["Ga", 0.8333, 0.1667, 0.5005], ["N", 0.1667, 0.6667, 0.4865], ["N", 0.3333, 1.0, 0.4865], ["N", 0.1667, 0.1667, 0.4865], ["N", 0.3333, 0.5, 0.4865], ["N", 0.5, 0.8333, 0.4865], ["N", 0.5, 0.3333, 0.4865], ["N", 0.6667, 0.6667, 0.4865], ["N", 0.8333, 1.0, 0.4865], ["N", 0.6667, 0.1667, 0.4865], ["N", 0.8333, 0.5, 0.4865], ["N", 0.0, 0.8333, 0.4865], ["N", 1.0, 0.3333, 0.4865], ["Ga", 0.1667, 0.6667, 0.4436], ["Ga", 0.3333, 1.0, 0.4436], ["Ga", 0.1667, 0.1667, 0.4436], ["Ga", 0.3333, 0.5, 0.4436], ["Ga", 0.5, 0.8333, 0.4436], ["Ga", 0.5, 0.3333, 0.4436], ["Ga", 0.6667, 0.6667, 0.4436], ["Ga", 0.8333, 1.0, 0.4436], ["Ga", 0.6667, 0.1667, 0.4436], ["Ga", 0.8333, 0.5, 0.4436], ["Ga", 0.0, 0.8333, 0.4436], ["Ga", 1.0, 0.3333, 0.4436], ["N", 0.0, 0.5, 0.4296], ["N", 0.1667, 0.8333, 0.4296], ["N", 0.0, 0.0, 0.4296], ["N", 0.1667, 0.3333, 0.4296], ["N", 0.3333, 0.6667, 0.4296], ["N", 0.3333, 0.1667, 0.4296], ["N", 0.5, 0.5, 0.4296], ["N", 0.6667, 0.8333, 0.4296], ["N", 0.5, 0.0, 0.4296], ["N", 0.6667, 0.3333, 0.4296], ["N", 0.8333, 0.6667, 0.4296], ["N", 0.8333, 0.1667, 0.4296], ["Ga", 0.0, 0.5, 0.3868], ["Ga", 0.1667, 0.8333, 0.3868], ["Ga", 0.0, 0.0, 0.3868], ["Ga", 0.1667, 0.3333, 0.3868], ["Ga", 0.3333, 0.6667, 0.3868], ["Ga", 0.3333, 0.1667, 0.3868], ["Ga", 0.5, 0.5, 0.3868], ["Ga", 0.6667, 0.8333, 0.3868], ["Ga", 0.5, 0.0, 0.3868], ["Ga", 0.6667, 0.3333, 0.3868], ["Ga", 0.8333, 0.6667, 0.3868], ["Ga", 0.8333, 0.1667, 0.3868], ["N", 0.1667, 0.6667, 0.3728], ["N", 0.3333, 1.0, 0.3728], ["N", 0.1667, 0.1667, 0.3728], ["N", 0.3333, 0.5, 0.3728], ["N", 0.5, 0.8333, 0.3728], ["N", 0.5, 0.3333, 0.3728], ["N", 0.6667, 0.6667, 0.3728], ["N", 0.8333, 1.0, 0.3728], ["N", 0.6667, 0.1667, 0.3728], ["N", 0.8333, 0.5, 0.3728], ["N", 0.0, 0.8333, 0.3728], ["N", 1.0, 0.3333, 0.3728], ["H", 0.3333, 1.0, 0.3504], ["H", 0.1667, 0.1667, 0.3504], ["H", 0.3333, 0.5, 0.3504], ["H", 0.5, 0.8333, 0.3504], ["H", 0.6667, 0.6667, 0.3504], ["H", 0.6667, 0.1667, 0.3504], ["H", 0.8333, 0.5, 0.3504], ["H", 0.0, 0.8333, 0.3504], ["H", 1.0, 0.3333, 0.3504], ["Ga", 0.9964, 0.4995, 0.0027], ["Ga", 0.1675, 0.833, 0.9977], ["Ga", 0.0007, 0.0015, 0.0002], ["Ga", 0.1681, 0.3319, 0.0021], ["Ga", 0.3327, 0.6675, 0.0009], ["Ga", 0.3323, 0.1675, 0.9991], ["Ga", 0.5011, 0.5031, 0.9993], ["Ga", 0.6672, 0.8381, 0.9981], ["Ga", 0.4957, 0.9987, 0.9982], ["Ga", 0.6631, 0.3358, 0.0006], ["Ga", 0.832, 0.6725, 0.9982], ["Ga", 0.8308, 0.1669, 0.0018], ["N", 0.1655, 0.6664, 0.0141], ["N", 0.3323, 0.9991, 0.0132], ["N", 0.1661, 0.1658, 0.0146], ["N", 0.3341, 0.502, 0.0144], ["N", 0.4993, 0.8358, 0.0131], ["N", 0.4982, 0.336, 0.0146], ["N", 0.6674, 0.6725, 0.0136], ["N", 0.8323, 0.0015, 0.0141], ["N", 0.6618, 0.1661, 0.0136], ["N", 0.8314, 0.5047, 0.0137], ["N", 0.0015, 0.8329, 0.0129], ["N", 0.9991, 0.3319, 0.0146], ["Ga", 0.1671, 0.6677, 0.0568], ["Ga", 0.3333, 0.9998, 0.0561], ["Ga", 0.1668, 0.1661, 0.057], ["Ga", 0.3343, 0.5005, 0.057], ["Ga", 0.5007, 0.8343, 0.0563], ["Ga", 0.4994, 0.3338, 0.0567], ["Ga", 0.6669, 0.6676, 0.0562], ["Ga", 0.8329, 0.9994, 0.0567], ["Ga", 0.6651, 0.1662, 0.0567], ["Ga", 0.8324, 0.5012, 0.0567], ["Ga", 0.0003, 0.8326, 0.056], ["Ga", 0.0001, 0.3328, 0.0574], ["N", 0.0, 0.5, 0.0709], ["N", 0.1667, 0.8333, 0.0709], ["N", 0.0, 0.0, 0.0709], ["N", 0.1667, 0.3333, 0.0709], ["N", 0.3333, 0.6667, 0.0709], ["N", 0.3333, 0.1667, 0.0709], ["N", 0.5, 0.5, 0.0709], ["N", 0.6667, 0.8333, 0.0709], ["N", 0.5, 0.0, 0.0709], ["N", 0.6667, 0.3333, 0.0709], ["N", 0.8333, 0.6667, 0.0709], ["N", 0.8333, 0.1667, 0.0709], ["Ga", 0.0, 0.5, 0.1137], ["Ga", 0.1667, 0.8333, 0.1137], ["Ga", 0.0, 0.0, 0.1137], ["Ga", 0.1667, 0.3333, 0.1137], ["Ga", 0.3333, 0.6667, 0.1137], ["Ga", 0.3333, 0.1667, 0.1137], ["Ga", 0.5, 0.5, 0.1137], ["Ga", 0.6667, 0.8333, 0.1137], ["Ga", 0.5, 0.0, 0.1137], ["Ga", 0.6667, 0.3333, 0.1137], ["Ga", 0.8333, 0.6667, 0.1137], ["Ga", 0.8333, 0.1667, 0.1137], ["N", 0.1667, 0.6667, 0.1277], ["N", 0.3333, 1.0, 0.1277], ["N", 0.1667, 0.1667, 0.1277], ["N", 0.3333, 0.5, 0.1277], ["N", 0.5, 0.8333, 0.1277], ["N", 0.5, 0.3333, 0.1277], ["N", 0.6667, 0.6667, 0.1277], ["N", 0.8333, 1.0, 0.1277], ["N", 0.6667, 0.1667, 0.1277], ["N", 0.8333, 0.5, 0.1277], ["N", 0.0, 0.8333, 0.1277], ["N", 1.0, 0.3333, 0.1277], ["Ga", 0.1667, 0.6667, 0.1706], ["Ga", 0.3333, 1.0, 0.1706], ["Ga", 0.1667, 0.1667, 0.1706], ["Ga", 0.3333, 0.5, 0.1706], ["Ga", 0.5, 0.8333, 0.1706], ["Ga", 0.5, 0.3333, 0.1706], ["Ga", 0.6667, 0.6667, 0.1706], ["Ga", 0.8333, 1.0, 0.1706], ["Ga", 0.6667, 0.1667, 0.1706], ["Ga", 0.8333, 0.5, 0.1706], ["Ga", 0.0, 0.8333, 0.1706], ["Ga", 1.0, 0.3333, 0.1706], ["N", 0.0, 0.5, 0.1846], ["N", 0.1667, 0.8333, 0.1846], ["N", 0.0, 0.0, 0.1846], ["N", 0.1667, 0.3333, 0.1846], ["N", 0.3333, 0.6667, 0.1846], ["N", 0.3333, 0.1667, 0.1846], ["N", 0.5, 0.5, 0.1846], ["N", 0.6667, 0.8333, 0.1846], ["N", 0.5, 0.0, 0.1846], ["N", 0.6667, 0.3333, 0.1846], ["N", 0.8333, 0.6667, 0.1846], ["N", 0.8333, 0.1667, 0.1846], ["Ga", 0.0, 0.5, 0.2274], ["Ga", 0.1667, 0.8333, 0.2274], ["Ga", 0.0, 0.0, 0.2274], ["Ga", 0.1667, 0.3333, 0.2274], ["Ga", 0.3333, 0.6667, 0.2274], ["Ga", 0.3333, 0.1667, 0.2274], ["Ga", 0.5, 0.5, 0.2274], ["Ga", 0.6667, 0.8333, 0.2274], ["Ga", 0.5, 0.0, 0.2274], ["Ga", 0.6667, 0.3333, 0.2274], ["Ga", 0.8333, 0.6667, 0.2274], ["Ga", 0.8333, 0.1667, 0.2274], ["N", 0.1667, 0.6667, 0.2414], ["N", 0.3333, 1.0, 0.2414], ["N", 0.1667, 0.1667, 0.2414], ["N", 0.3333, 0.5, 0.2414], ["N", 0.5, 0.8333, 0.2414], ["N", 0.5, 0.3333, 0.2414], ["N", 0.6667, 0.6667, 0.2414], ["N", 0.8333, 1.0, 0.2414], ["N", 0.6667, 0.1667, 0.2414], ["N", 0.8333, 0.5, 0.2414], ["N", 0.0, 0.8333, 0.2414], ["N", 1.0, 0.3333, 0.2414], ["H", 0.3333, 1.0, 0.2637], ["H", 0.1667, 0.1667, 0.2637], ["H", 0.3333, 0.5, 0.2637], ["H", 0.5, 0.8333, 0.2637], ["H", 0.6667, 0.6667, 0.2637], ["H", 0.6667, 0.1667, 0.2637], ["H", 0.8333, 0.5, 0.2637], ["H", 0.0, 0.8333, 0.2637], ["H", 1.0, 0.3333, 0.2637], ["Hf", 0.7587, 0.4863, 0.8394], ["Ti", 0.4649, 0.8201, 0.8331], ["O", 0.9685, 0.8622, 0.8987], ["N", 0.0464, 0.2389, 0.7302], ["O", 0.6506, 0.6695, 0.7037], ["O", 0.8046, 0.1693, 0.9605], ["O", 0.8339, 0.0256, 0.9112], ["O", 0.6688, 0.7951, 0.654], ["O", 0.3252, 0.4985, 0.9137], ["O", 0.8204, 0.6527, 0.6528], ["N", 0.3411, 0.1749, 0.9586], ["Hf", 0.1558, 0.4892, 0.9402], ["O", 0.5727, 0.0983, 0.7506], ["Ti", 0.4874, 0.5745, 0.8077], ["N", 0.4738, 0.6486, 0.8502], ["O", 0.4403, 0.7807, 0.9058], ["Ti", 0.9164, 0.5179, 0.778], ["O", 0.7921, 0.2612, 0.6947], ["O", 0.9302, 0.831, 0.761], ["O", 0.8284, 0.3848, 0.8111], ["O", 0.4232, 0.121, 0.7987], ["O", 0.9843, 0.9893, 0.9609], ["Hf", 0.2451, 0.4493, 0.7313], ["O", 0.614, 0.6421, 0.7722], ["O", 0.6742, 0.9009, 0.8397], ["Ti", 0.196, 0.2306, 0.8195], ["O", 0.1455, 0.401, 0.8624], ["Hf", 0.5109, 0.6813, 0.9339], ["Ti", 0.8055, 0.7132, 0.7905], ["N", 0.5122, 0.5159, 0.9576], ["Ti", 0.2446, 0.6538, 0.7765], ["Ti", 0.5254, 0.6533, 0.6729], ["Hf", 0.3015, 0.8342, 0.9249], ["O", 0.9717, 0.5465, 0.8586], ["O", 0.1496, 0.4908, 0.7], ["Ti", 0.4339, 0.1302, 0.7598], ["O", 0.9248, 0.6527, 0.8079], ["O", 0.1875, 0.3448, 0.9612], ["Hf", 0.8547, 0.8638, 0.9331], ["Ti", 0.6556, 0.4934, 0.9391], ["N", 0.4829, 0.1801, 0.7021], ["N", 0.6637, 0.8568, 0.9556], ["O", 0.8436, 0.847, 0.8186], ["O", 0.8681, 0.3472, 0.755], ["O", 0.8372, 0.5152, 0.9163], ["O", 0.0974, 0.5523, 0.8078], ["Hf", 0.2996, 0.5896, 0.8768], ["O", 0.9452, 0.6802, 0.7014], ["O", 0.6594, 0.7072, 0.9042], ["N", 0.3602, 0.6642, 0.6597], ["O", 0.1281, 0.8849, 0.8404], ["Ti", 0.1363, 0.7294, 0.8275], ["N", 0.001, 0.2314, 0.6472], ["Hf", 0.1922, 0.6699, 0.6764], ["O", 0.1933, 0.8317, 0.6526], ["Ti", 0.8437, 0.5306, 0.675], ["Ti", 0.2383, 0.0088, 0.8067], ["O", 0.4929, 0.9969, 0.6547], ["O", 0.8119, 0.6451, 0.8679], ["O", 0.3316, 0.6521, 0.7429], ["Ti", 0.693, 0.0302, 0.9355], ["O", 0.9742, 0.9476, 0.6532], ["O", 0.163, 0.6229, 0.9084], ["O", 0.0291, 0.2613, 0.8093], ["Hf", 0.6821, 0.2709, 0.7273], ["O", 0.1858, 0.8201, 0.9581], ["O", 0.1563, 0.4431, 0.7694], ["N", 0.1427, 0.1013, 0.7923], ["O", 0.4967, 0.4889, 0.6555], ["N", 0.1706, 0.1798, 0.9024], ["N", 0.6496, 0.5791, 0.8236], ["N", 0.6701, 0.349, 0.9588], ["O", 0.0193, 0.0763, 0.852], ["O", 0.8095, 0.6812, 0.9568], ["O", 0.0751, 0.6434, 0.7559], ["O", 0.6705, 0.3614, 0.6535], ["Hf", 0.3542, 0.0063, 0.6768], ["O", 0.5032, 0.9926, 0.8463], ["Hf", 0.3161, 0.3095, 0.9328], ["O", 0.4118, 0.4368, 0.7193], ["O", 0.3477, 0.4024, 0.8039], ["Hf", 0.1839, 0.0245, 0.8786], ["Hf", 0.6048, 0.5245, 0.7365], ["O", 0.3293, 0.6633, 0.9592], ["Hf", 0.9774, 0.6758, 0.8923], ["N", 0.3948, 0.0751, 0.8966], ["Hf", 0.9841, 0.3844, 0.8368], ["Hf", 0.8705, 0.046, 0.8222], ["Hf", 0.0976, 0.8201, 0.7343], ["Hf", 0.8674, 0.8276, 0.6839], ["O", 0.494, 0.9966, 0.9547], ["N", 0.9917, 0.5055, 0.6586], ["O", 0.2807, 0.7274, 0.8513], ["Ti", 0.9827, 0.2726, 0.7657], ["O", 0.6875, 0.4449, 0.7049], ["O", 0.5429, 0.3228, 0.7526], ["O", 0.818, 0.9453, 0.7105], ["N", 0.2524, 0.8194, 0.798], ["O", 0.1758, 0.8422, 0.8946], ["O", 0.9921, 0.4715, 0.9623], ["Ti", 0.5573, 0.1324, 0.8736], ["Hf", 0.4942, 0.1732, 0.9354], ["Hf", 0.6897, 0.7333, 0.8571], ["O", 0.3597, 0.1739, 0.6538], ["O", 0.7874, 0.5488, 0.7614], ["Hf", 0.9558, 0.0168, 0.7398], ["O", 0.4243, 0.7118, 0.7986], ["N", 0.6722, 0.1638, 0.9102], ["Ti", 0.515, 0.3196, 0.6765], ["O", 0.9977, 0.3372, 0.9142], ["O", 0.0534, 0.9486, 0.7108], ["O", 0.8711, 0.0716, 0.7759], ["O", 0.5142, 0.359, 0.9149], ["O", 0.8619, 0.1899, 0.8534], ["Hf", 0.9803, 0.3161, 0.6832], ["O", 0.6351, 0.3099, 0.8589], ["Hf", 0.8287, 0.3427, 0.9326], ["O", 0.28, 0.1467, 0.8409], ["O", 0.2506, 0.8317, 0.7062], ["O", 0.2459, 0.9881, 0.7559], ["Hf", 0.9998, 0.1852, 0.8883]]}, "definitions": "The barrier for holes is the channel's valence edge less the insulator's, and that for electrons is the insulator's conduction edge less the channel's. By our own rule, the glass's valence edge passes over one filled level for every 20 anions, which in oxides usually puts it 0.2 to 0.7 eV under the highest, and with nitrogen can put it further. Its conduction edge passes over up to as many empty levels that are spread over fewer than ten atoms.", "run_times": ["r²SCAN and HSE06 on the channel's crystal (4 atoms): 11 s on 16 vCPUs (Intel Xeon).", "melt, quench and vibrations of the glass with PET-MAD, 6 runs (104 atoms): 2,170 to 2,314 s each on 4 vCPUs (AMD EPYC).", "r²SCAN relaxation of the glass in the DFT code, 6 runs (104 atoms): 270 to 651 s each on 16 vCPUs (AMD EPYC, Intel Xeon).", "levels of the glass in the DFT code, once with HSE06 and twice with dielectric-dependent PBE0, 6 runs (104 atoms): 491 to 787 s each on 16 vCPUs (AMD EPYC).", "melt and quench of the insulator on the channel with PET-MAD, 10 runs (289 atoms): 822 to 1,958 s each on 16 vCPUs (AMD EPYC, Intel Xeon).", "r²SCAN relaxation of the stack in the DFT code, 10 runs (379 atoms): 500 to 854 s each on 16 vCPUs (AMD EPYC, Intel Xeon)."]}